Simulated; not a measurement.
{"formula": "Ca2Cu7Al", "space_group": "P-4m2", "property": "electric field gradients and quadrupole couplings", "method": {"name": "r²SCAN", "program": "dft", "known_error": "In our tests on 74 crystals, 83 quadrupole couplings of various elements lay typically 10% from the measured ones, and within 25% four times in five, though small ones can be far off."}, "notes": ["The gradients are for atoms at rest. Vzz is the tensor's principal value of largest size. A coupling is the size of eQVzz/h, for the isotope's tabulated quadrupole moment Q (Stone, IAEA, INDC(NDS)-0833, 2021). A site's number counts its element's sites in the structure's order."], "caution": "Some of these results are doubtful; see the notes after them.", "structure": {"cell": {"a": 3.929, "c": 10.611}, "sites": [["Ca", "2g", 0, 0.5, 0.2416], ["Cu", "1a", 0, 0, 0], ["Cu", "1b", 0.5, 0.5, 0], ["Cu", "1c", 0.5, 0.5, 0.5], ["Cu", "2g", 0, 0.5, 0.6407], ["Cu", "2g", 0, 0.5, 0.867], ["Al", "1d", 0, 0, 0.5]], "relaxed_in": "r²SCAN", "starting_structure": "a calculated one from the Alexandria database"}, "values": {"sites": {"Ca": {"Vzz_1e21_V_per_m2": 1.27, "asymmetry": 0.31, "isotope": "43Ca", "quadrupole_coupling_size_MHz": 1.25, "highest_NQR_line_MHz": 0.265}, "Cu1": {"Vzz_1e21_V_per_m2": 1.86, "asymmetry": 0.0, "Vzz_axis": "along c", "isotope": "63Cu", "quadrupole_coupling_size_MHz": 9.89, "highest_NQR_line_MHz": 4.94}, "Cu2": {"Vzz_1e21_V_per_m2": 1.71, "asymmetry": 0.0, "Vzz_axis": "along c", "isotope": "63Cu", "quadrupole_coupling_size_MHz": 9.1, "highest_NQR_line_MHz": 4.55}, "Cu3": {"Vzz_1e21_V_per_m2": 0.68, "asymmetry": 0.0, "Vzz_axis": "along c", "isotope": "63Cu", "quadrupole_coupling_size_MHz": 3.6, "highest_NQR_line_MHz": 1.8}, "Cu4": {"Vzz_1e21_V_per_m2": -2.7, "asymmetry": 0.2, "Vzz_axis": "along c (towards a neighbouring Cu)", "isotope": "63Cu", "quadrupole_coupling_size_MHz": 14.4, "highest_NQR_line_MHz": 7.24}, "Cu5": {"Vzz_1e21_V_per_m2": -3.51, "asymmetry": 0.02, "Vzz_axis": "along c (towards a neighbouring Cu)", "isotope": "63Cu", "quadrupole_coupling_size_MHz": 18.7, "highest_NQR_line_MHz": 9.34}, "Al": {"Vzz_1e21_V_per_m2": -0.88, "asymmetry": 0.0, "isotope": "27Al", "quadrupole_coupling_size_MHz": 3.12, "highest_NQR_line_MHz": 0.935}}}, "ground_state": {"method": "r²SCAN", "program": "dft", "energy_above_hull_meV_per_atom": 105, "magnetic_order": "none"}, "notes_on_the_results": {"notes": ["At Cu3, a coarser mesh of k-points changes the gradient by 12%.", "By Löwdin's projections, Cu1's d orbitals hold 9.80 electrons, and dxy + dx²−y² − (dxz + dyz)/2 − dz² is 0.00, with z along the axis of Vzz; Cu4's d orbitals hold 9.76 electrons, and dxy + dx²−y² − (dxz + dyz)/2 − dz² is +0.01, with z along the axis of Vzz; Cu5's d orbitals hold 9.79 electrons, and dxy + dx²−y² − (dxz + dyz)/2 − dz² is +0.01, with z along the axis of Vzz. These counts move charge from anions to cations, so they compare only between sites with like neighbours, and to about 0.03 electron. A positive imbalance makes Vzz more positive, but uneven p orbitals, which aren't counted, often outweigh it.", "At Ca and Al, a coarser mesh of k-points may change the gradient by up to a quarter, or by 0.04 × 10²¹ V/m² where it is small."]}, "run_times": {"this_property": ["r²SCAN single point with electric field gradients (10 atoms, 2,420 k-points): 56 s on 16 vCPUs (Intel Xeon).", "r²SCAN single point with electric field gradients (10 atoms, 1,152 k-points): 62 s on 4 vCPUs (Intel Xeon).", "r²SCAN single point (10 atoms, 588 k-points): 58 s on 4 vCPUs (Intel Xeon).", "Together these used 23 vCPU-minutes."]}}